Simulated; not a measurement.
{"title": "First ligand exchange, on α-cristobalite SiO₂(101) with 4.9 NH₂ per nm²: Ta(NMe₂)₅ binds at N–H and loses NMe₂ as HNMe₂", "sort": "first ligand exchange", "process": "Steps of this sort occur in a precursor's half-cycle of atomic layer deposition. These molecules and this surface are one of many combinations that were calculated for comparison, and need not be a working process.", "equation": "N–H* + Ta(NMe₂)₅ → N–Ta(NMe₂)₄* + HNMe₂", "notation": "A star marks what is bound to the surface. NMe₂ is dimethylamido.", "surface": "α-cristobalite SiO₂(101) with 4.9 NH₂ per nm²", "molecules": ["Ta(NMe₂)₅, pentakis(dimethylamido)tantalum (PDMAT)", "HNMe₂, dimethylamine"], "series": [{"series": "on several surfaces: Ta(NMe₂)₅ binds at X–H and loses NMe₂ as HNMe₂", "what_changes": "the surface", "here": "α-cristobalite SiO₂(101) with 4.9 NH₂ per nm²"}], "method": {"slab": "The slab was cut from the bulk crystal, with two sheets of tetrahedra. Its lowest layers are held at the bulk's places, and their cut bonds are capped with H. Its top was annealed with the learned potential PET-MAD-S 1.6, and r²SCAN+rVV10 then chose among several forms. The cell has r²SCAN+rVV10's own lattice constants. Its top sheet keeps the crystal's tilts. In r²SCAN+rVV10 another pattern of tilts is lower, by 9 meV for each NH₂. For this record DFT relaxed all but the 40 held atoms of the slab's 120 (Si₃₂N₈H₂₄O₅₆), in a periodic cell of 12.86 by 12.86 Å at 99° (1.63 nm²) that is 27.5 Å high. Any DFT that went into making the slab beforehand, as for its lattice constants, was done in our DFT code, another plane-wave PAW code.", "dft": "Plane-wave PAW DFT in VASP 6.6.1, with a cutoff of 500 eV, the Γ point alone, Gaussian smearing of 0.01 eV and a dipole correction. Each gas is one molecule in a box, at the same cutoff. The PAW datasets are VASP's C_GW_new, H_GW, N_GW_new, O_GW_new, Si and Ta_sv_GW, whose projectors are applied in real space on slabs. Structures were converged on r²SCAN+rVV10's own forces, to 0.03 eV/Å unless a doubt says otherwise, by our optimiser, in which a learned potential only chooses the next point. Each energy is then a single point from a fresh start, with its total moment held at a whole number. Where a closed shell on a slab had orbitals that polarise easily, or a narrow gap, a start with opposed moments was tried too, and a triplet if that won, if the gap was narrow or, in r²SCAN+rVV10, if one atom had filled and empty levels close together. A molecule with a small gap was tried at other total moments. Other methods began from r²SCAN+rVV10's moments, and on a slab kept an open shell's total. The lowest state is given, and that search can miss a lower one. The values in HSE06-D3(BJ), rev-vdW-DF2 and RPBE are such single points on r²SCAN+rVV10's structures, and not those methods' own minima or saddles. RPBE has no dispersion term, so can put a state that dispersion binds, as it does a large adsorbed molecule, far too high. Short launches in RPBE start each run, seed its spins, and print the charges of r²SCAN+rVV10's orbitals, which they then hold still. Their energies and forces, of which VASP can warn, aren't used.", "search": "Paths were searched with the potential PET-MAD (PET-MAD-S 1.6, learned from r²SCAN without spin), with D3(BJ) added. From 16 choices of reacting atoms it relaxed 224 poses with the bonds half made, tried to climb from 32 of them to saddles, and drove the bonds from 20 other starts, and found 35 paths, repeats included. The choices were of these sorts: at an NH₂ bonded to one Si, with that group's own hydrogen; at an NH₂ bonded to one Si, with the proton of a neighbour, an NH₂ bonded to one Si; at an NH₂ bonded to one Si, with that group's own hydrogen, from a start that also touches an NH₂ bonded to one Si. A second learned potential made 186 further searches for saddles and relaxed 200 poses of the adsorbed gas. The path that is given began as the second potential's proposal. 5 of the lowest paths were then tried in DFT. The record gives one that runs downhill from the gas if there is one, and otherwise the lowest, preferring those without side reactions. Each saddle has a negative curvature in DFT, and was followed down on both sides. A lower path, or another reaction altogether, may exist. Any barrier between the gas and the path's start wasn't searched for in DFT.", "clusters": "A value “on a cluster” is the slab's in HSE06-D3(BJ), plus the named method's less HSE06-D3(BJ)'s on C10H35N6SiTa, which is cut from each structure around the reacting atoms, with H on its 3 cut bonds. A gas is its own cluster. Those runs are PySCF's, all-electron and scalar-relativistic (X2C), with density fitting and no counterpoise correction. The functionals are in x2c-TZVPPall with added diffuse functions, and the VV10 and rVV10 terms are evaluated on densities that were converged without them. Whatever the cluster leaves out, such as most of a molecule's binding by dispersion, stays the hybrid's. As a test of the cut, the change from r²SCAN+rVV10 to HSE06-D3(BJ) in the barrier differs by 0.03 eV between cluster and slab, or 5% of that value. In six other cases, ωB97M-V's values on a cluster lay a mean 0.07 eV (6%) from its values on the whole slab in our DFT code, mostly binding more, and 0.19 eV (25%) for one adsorption.", "zero_point_terms": "They are harmonic, from the vibrations of 18 atoms at and around the reacting bonds, with all the others held. Each is for r²SCAN+rVV10's own states, and needn't suit a method whose value is between others. None is given for a value whose free molecule isn't wholly among those atoms. DFT's are from central differences of 0.03 Å, which soften the turning of an X–H, so that a free H₂'s or HF's reads up to about 200i cm⁻¹. "}, "known_errors": ["This sort of step missed our check against measurements. Against 4 measured apparent activation energies, of silanes with silica's OH and of water with Al–CH₃, with zero-point terms added, r²SCAN+rVV10 was off by 0.27 eV on average (31% of their mean size), and too low in 2. On the same structures the error was 0.26 eV (30%) in HSE06-D3(BJ), 0.28 eV (33%) in rev-vdW-DF2, 0.48 eV (56%) in RPBE. Of 5 differences over 0.3 eV between those cases, r²SCAN+rVV10 had the right sign in 3, and was off by 0.45 eV (55%) on average. One reference was measured in supercritical CO₂, and one is our slope through two measured rates. No barrier of a metal precursor, or on a nitride, was checked. As a rough test of energies, one molecule's ligand exchanges in r²SCAN+rVV10 released this share of a whole cycle's measured heat, which includes the film's condensation: 72% for Al₂O₃. These checks, and any counts of repeated searches, are from calculations in our DFT code, another code. On our DFT code's structures for 81 cases, VASP's barriers and energies differed from that code's by a mean 0.016 eV in r²SCAN+rVV10 (1.4% of their mean size), by 0.009 eV or less in HSE06-D3(BJ) and RPBE (under 1%), and by 0.031 eV in rev-vdW-DF2 (3%). In the 38 quickest of 64 cases that were repeated whole, r²SCAN+rVV10's values differed by a median 0.013 eV (1%). But three of those searches ended with another path or site, and had values up to fourfold, or 1.5 eV, apart.", "In 97 random steps of this kind, searched with one potential, a second search with twice the tries found a path more than 0.1 eV lower, or one with no barrier, in 16, where barriers averaged 0.9 eV. Three slower ones hadn't ended, and neither search can find a mechanism that wasn't among its routes.", "In our DFT code, a finer k-mesh moved barriers and reaction energies by under 0.01 eV on average (under 1%), and by 0.17 eV at most.", "Energies are electronic ones, extrapolated to no smearing, with no zero-point, thermal or entropy terms and no spin–orbit coupling. They hold for this slab and coverage, and the slab's size wasn't varied for this case."], "reacting_bonds": {"site_and_mechanism": "at an NH₂ bonded to one Si, with that group's own hydrogen", "bonds_to_form": ["H120–N132", "Ta121–N112"], "bonds_to_break": ["N112–H120"], "bonds_free_to_break_or_stay": ["Ta121–N132"]}, "outcome": "One saddle was found on the path.", "values": [{"quantity": "barrier", "definition": "The energy of the saddle less that of the path's start.", "eV": {"r²SCAN+rVV10": 0.6, "HSE06-D3(BJ)": 0.68, "rev-vdW-DF2": 0.63, "RPBE": 1.28, "ωB97M-V on a cluster": 0.76}, "agreement": "The slab's 3 methods with dispersion span 0.08 eV, or 13% of r²SCAN+rVV10's value.", "zero_point_term_to_add_eV": {"r²SCAN+rVV10": -0.1}}, {"quantity": "saddle's energy from the gas", "definition": "The energy of the saddle less that of the reactants apart. It's negative where the saddle lies below the gas's level.", "eV": {"r²SCAN+rVV10": -0.24, "HSE06-D3(BJ)": -0.16, "rev-vdW-DF2": -0.06, "RPBE": 2.07, "ωB97M-V on a cluster": -0.14}, "agreement": "The slab's 3 methods with dispersion agree on the sign, and span 0.18 eV, or 75% of r²SCAN+rVV10's value. RPBE, without dispersion, has the opposite sign to r²SCAN+rVV10."}, {"quantity": "reverse barrier", "definition": "The energy of the saddle less that of the path's end.", "eV": {"r²SCAN+rVV10": 0.67, "HSE06-D3(BJ)": 0.69, "rev-vdW-DF2": 0.63, "RPBE": 0.61, "ωB97M-V on a cluster": 0.81}, "agreement": "The slab's 3 methods with dispersion span 0.06 eV, or 9% of r²SCAN+rVV10's value.", "zero_point_term_to_add_eV": {"r²SCAN+rVV10": -0.16}}, {"quantity": "largest rise", "definition": "Each method's own largest rise from one state to a later one, between the reactants and the products, among the states that it calculated. In r²SCAN+rVV10 it's from the path's start to the saddle.", "eV": {"r²SCAN+rVV10": 0.6, "HSE06-D3(BJ)": 0.68, "rev-vdW-DF2": 0.63, "RPBE": 2.07, "ωB97M-V on a cluster": 0.76}, "agreement": "The slab's 3 methods with dispersion span 0.08 eV, or 13% of r²SCAN+rVV10's value.", "zero_point_term_to_add_eV": {"r²SCAN+rVV10": -0.1}}, {"quantity": "adsorption energy", "definition": "The energy of the path's start less that of the reactants apart. It's negative where the gas binds, before it reacts. Only places near the reacting sites were searched.", "eV": {"r²SCAN+rVV10": -0.84, "HSE06-D3(BJ)": -0.84, "rev-vdW-DF2": -0.68, "RPBE": 0.78, "ωB97M-V on a cluster": -0.89}, "agreement": "The slab's 3 methods with dispersion agree on the sign, and span 0.16 eV, or 19% of r²SCAN+rVV10's value. RPBE, without dispersion, has the opposite sign to r²SCAN+rVV10."}, {"quantity": "reaction energy", "definition": "The energy of the products apart less that of the reactants apart. It's negative where the step releases energy. The surface after was relaxed from this path's end, and may not be in its lowest form.", "eV": {"r²SCAN+rVV10": -0.55, "HSE06-D3(BJ)": -0.67, "rev-vdW-DF2": -0.42, "RPBE": 0.55, "ωB97M-V on a cluster": -0.62}, "agreement": "The slab's 3 methods with dispersion agree on the sign, and span 0.25 eV, or 45% of r²SCAN+rVV10's value. RPBE, without dispersion, has the opposite sign to r²SCAN+rVV10."}, {"quantity": "reaction energy to the lowest product found", "definition": "The same equation's energy, to the lowest product of a separate search over sites and conformers, which a learned potential proposed and DFT relaxed. No path to that product was calculated. This case's series take this value. Its route or site, before it relaxed: at an NH₂ bonded to one Si, with that group's own hydrogen. In it N112 is bonded to H116, Si84 and Ta121; Ta121 is bonded to N112, N159, N141, N150 and N123.", "eV": {"r²SCAN+rVV10": -0.66, "HSE06-D3(BJ)": -0.78, "rev-vdW-DF2": -0.54, "RPBE": 0.45}, "agreement": "The slab's 3 methods with dispersion agree on the sign, and span 0.24 eV, or 36% of r²SCAN+rVV10's value. RPBE, without dispersion, has the opposite sign to r²SCAN+rVV10."}, {"quantity": "reaction energy before anything leaves", "definition": "The energy of the path's end less that of the reactants apart.", "eV": {"r²SCAN+rVV10": -0.91, "HSE06-D3(BJ)": -0.85, "rev-vdW-DF2": -0.68, "RPBE": 1.46, "ωB97M-V on a cluster": -0.94}, "agreement": "The slab's 3 methods with dispersion agree on the sign, and span 0.23 eV, or 25% of r²SCAN+rVV10's value. RPBE, without dispersion, has the opposite sign to r²SCAN+rVV10."}, {"quantity": "desorption energy of what leaves", "definition": "The energy of the products apart less that of the path's end. It includes the surface's relaxation afterwards, and no barrier to it was searched for.", "eV": {"r²SCAN+rVV10": 0.36, "HSE06-D3(BJ)": 0.19, "rev-vdW-DF2": 0.26, "RPBE": -0.91, "ωB97M-V on a cluster": 0.32}, "agreement": "The slab's 3 methods with dispersion agree on the sign, and span 0.17 eV, or 47% of r²SCAN+rVV10's value. RPBE, without dispersion, has the opposite sign to r²SCAN+rVV10.", "zero_point_term_to_add_eV": {"r²SCAN+rVV10": -0.08}}], "rate_constants": {"about": "log₁₀ of rates in s⁻¹ over one saddle at one site, by harmonic transition-state theory. Each takes its method's energies, and r²SCAN+rVV10's quantum vibrations of the atoms that the zero-point terms cover, with those under 50 cm⁻¹ raised to that. The spread is that of the methods with dispersion. It isn't the whole error, since tunnelling, other paths, anharmonic motion and the other atoms' entropy are left out. None is given where a barrier is too low for the theory, or from a molecule that the method binds by under 3kT. They haven't been checked against measurements, and aren't rates of growth or etching.", "tables": [{"of": "From the path's start over the saddle. The molecule can desorb instead, so this doesn't rank gases by how readily they react.", "rates": [{"celsius": 100, "log10_per_second": {"r²SCAN+rVV10": 5.7, "HSE06-D3(BJ)": 4.6, "rev-vdW-DF2": 5.3, "RPBE": null, "ωB97M-V on a cluster": 3.6}, "spread_in_decades": 2.1}, {"celsius": 200, "log10_per_second": {"r²SCAN+rVV10": 7.1, "HSE06-D3(BJ)": 6.3, "rev-vdW-DF2": 6.8, "RPBE": null, "ωB97M-V on a cluster": 5.5}, "spread_in_decades": 1.6}, {"celsius": 300, "log10_per_second": {"r²SCAN+rVV10": 8.0, "HSE06-D3(BJ)": 7.3, "rev-vdW-DF2": 7.8, "RPBE": null, "ωB97M-V on a cluster": 6.7}, "spread_in_decades": 1.3}, {"celsius": 400, "log10_per_second": {"r²SCAN+rVV10": 8.7, "HSE06-D3(BJ)": 8.1, "rev-vdW-DF2": 8.5, "RPBE": null, "ωB97M-V on a cluster": 7.5}, "spread_in_decades": 1.2}]}, {"of": "Backwards from the path's end over the saddle. The molecule can desorb instead, so this doesn't rank gases by how readily they react.", "rates": [{"celsius": 100, "log10_per_second": {"r²SCAN+rVV10": 5.5, "HSE06-D3(BJ)": 5.2, "rev-vdW-DF2": 6.1, "RPBE": null, "ωB97M-V on a cluster": 3.7}, "spread_in_decades": 2.4}, {"celsius": 200, "log10_per_second": {"r²SCAN+rVV10": 7.0, "HSE06-D3(BJ)": null, "rev-vdW-DF2": 7.5, "RPBE": null, "ωB97M-V on a cluster": 5.5}}, {"celsius": 300, "log10_per_second": {"r²SCAN+rVV10": 8.0, "HSE06-D3(BJ)": null, "rev-vdW-DF2": 8.4, "RPBE": null, "ωB97M-V on a cluster": 6.8}}, {"celsius": 400, "log10_per_second": {"r²SCAN+rVV10": 8.7, "HSE06-D3(BJ)": null, "rev-vdW-DF2": 9.0, "RPBE": null, "ωB97M-V on a cluster": 7.7}}]}]}, "notes": ["Where two minima follow each other on the path, the saddle between them wasn't located. They can differ in conformation or in bonding.", "HSE06-D3(BJ)'s exact exchange is on VASP's coarser grid (PRECFOCK = Fast). "], "states": {"about": "All of these are r²SCAN+rVV10's, unless a key names another method. An atom's number is its place in the cell, and a bonded neighbour is any atom within about 1.3 times the sum of the covalent radii, which at a saddle can be a mere contact. Energies count from the surface before the step, with any arriving gas far away. An imaginary wavenumber is from DFT's curvature along a direction that the optimiser's model gave, so its size is roughly a lower limit. Stiff vibrations are the harmonic ones above 1300 cm⁻¹, of the atoms around the reacting bonds alone. A slab's gap and edges are those of the whole thin slab at its k-points, surface states and underside included, so they aren't the material's own. Where a molecule has no bound empty level, its LUMO is a state of its box. The dipole is the whole cell's, and is positive where its positive end is on top. Bader's charges are from VASP's smooth valence density, in basins that critic2 found, and in tests lay up to 0.23 e from those of our DFT code (about 6% of Si's, and 10% of H's). ", "in_order": [{"state": "the surface before the step", "is": "a minimum", "lengths_Å": {"N112–H120": 1.01}, "stiff_vibrations_per_cm": [1560, 3466, 3613], "bonded_neighbours_Å": {"N112": "H120 1.01, H116 1.02, Si84 1.71", "H120": "N112 1.01"}, "bader_charges_e": {"N112": -1.68, "H120": 0.44}, "gap_eV": {"r²SCAN+rVV10": 5.43, "HSE06-D3(BJ)": 6.01}, "band_edges_from_the_vacuum_eV": {"r²SCAN+rVV10": {"highest_filled": -5.93, "lowest_empty": -0.5}, "HSE06-D3(BJ)": {"highest_filled": -6.71, "lowest_empty": -0.71}}, "dipole_e_Å": 1.29}, {"state": "the arriving gas", "is": "a molecule of TaC₁₀H₃₀N₅", "lengths_Å": {"Ta121–N132": 2.04}, "bonded_neighbours_Å": {"Ta121": "N150 1.99, N123 2.03, N159 2.03, N132 2.04, N141 2.04", "N132": "C133 1.44, C131 1.45, Ta121 2.04"}, "bader_charges_e": {"Ta121": 2.56, "N132": -1.27}, "homo_lumo_gap_eV": {"r²SCAN+rVV10": 3.61, "HSE06-D3(BJ)": 4.43}}, {"state": "the path's start", "is": "a minimum", "energy_eV": -0.84, "lengths_Å": {"H120–N132": 2.78, "Ta121–N112": 3.36, "N112–H120": 1.01, "Ta121–N132": 2.05}, "bonded_neighbours_Å": {"N112": "H120 1.01, H116 1.02, Si84 1.70", "H120": "N112 1.01", "Ta121": "N150 1.99, N159 2.03, N141 2.05, N132 2.05, N123 2.06", "N132": "C131 1.45, C133 1.45, Ta121 2.05"}, "bader_charges_e": {"N112": -1.7, "H120": 0.45, "Ta121": 2.59, "N132": -1.26, "sum over the atoms from the gas": 0.01}, "gap_eV": {"r²SCAN+rVV10": 3.4, "HSE06-D3(BJ)": 4.04}, "dipole_e_Å": 1.07}, {"state": "intermediate 1", "is": "a minimum", "energy_eV": -0.68, "lengths_Å": {"H120–N132": 2.45, "Ta121–N112": 2.63, "N112–H120": 1.02, "Ta121–N132": 2.07}}, {"state": "the saddle", "is": "a saddle", "energy_eV": -0.24, "lengths_Å": {"H120–N132": 1.37, "Ta121–N112": 2.37, "N112–H120": 1.25, "Ta121–N132": 2.25}, "angles_deg": {"N112–H120–N132": 149, "Ta121–N132–H120": 72, "H120–N112–Ta121": 69, "N132–Ta121–N112": 66}, "imaginary_wavenumber_per_cm": 1178, "bonded_neighbours_Å": {"N112": "H116 1.02, H120 1.25, Si84 1.72, Ta121 2.37", "H120": "N112 1.25, Ta121 2.24", "Ta121": "N150 2.01, N159 2.02, N141 2.04, N123 2.08, N132 2.25, N112 2.37, H120 2.24", "N132": "C133 1.45, C131 1.46, Ta121 2.25"}, "bader_charges_e": {"N112": -1.77, "H120": 0.48, "Ta121": 2.63, "N132": -1.27}, "gap_eV": {"r²SCAN+rVV10": 3.2, "HSE06-D3(BJ)": 4.04}, "dipole_e_Å": 1.12}, {"state": "the path's end", "is": "a minimum", "energy_eV": -0.91, "lengths_Å": {"H120–N132": 1.02, "Ta121–N112": 2.13, "N112–H120": 2.2, "Ta121–N132": 2.44}, "bonded_neighbours_Å": {"N112": "H116 1.03, Si84 1.70, Ta121 2.13", "H120": "N132 1.02", "Ta121": "N141 2.02, N150 2.05, N159 2.05, N123 2.09, N112 2.13, N132 2.44", "N132": "H120 1.02, C133 1.47, C131 1.48, Ta121 2.44"}, "bader_charges_e": {"N112": -1.81, "H120": 0.48, "Ta121": 2.64, "N132": -1.23}, "gap_eV": {"r²SCAN+rVV10": 2.99, "HSE06-D3(BJ)": 3.84}, "dipole_e_Å": 1.17}, {"state": "the surface after the step", "is": "a minimum", "lengths_Å": {"Ta121–N112": 2.02}, "stiff_vibrations_per_cm": [3381], "bonded_neighbours_Å": {"N112": "H116 1.02, Si84 1.70, Ta121 2.02", "Ta121": "N150 1.98, N141 2.01, N112 2.02, N159 2.03, N123 2.09"}, "bader_charges_e": {"N112": -1.79, "Ta121": 2.59}, "gap_eV": {"r²SCAN+rVV10": 3.41, "HSE06-D3(BJ)": 4.14}, "band_edges_from_the_vacuum_eV": {"r²SCAN+rVV10": {"highest_filled": -4.36, "lowest_empty": -0.95}, "HSE06-D3(BJ)": {"highest_filled": -4.94, "lowest_empty": -0.8}}, "dipole_e_Å": 1.23}, {"state": "the leaving gas", "is": "a molecule of C₂H₇N", "lengths_Å": {"H120–N132": 1.01}, "bonded_neighbours_Å": {"H120": "N132 1.01", "N132": "H120 1.01, C133 1.45, C131 1.45"}, "bader_charges_e": {"H120": 0.39, "N132": -1.14}, "homo_lumo_gap_eV": {"r²SCAN+rVV10": 5.13, "HSE06-D3(BJ)": 5.61}}]}, "structures": {"about": "Positions in Å of the reacting groups and the atoms that hold them, with the vacuum along +z. The slab is periodic in its plane, so two bonded atoms may be printed a cell apart. The minima and saddles are r²SCAN+rVV10's.", "the path's start": "Si84 -0.29 5.93 12.82; N112 -0.57 5.35 14.40; H116 -1.51 5.00 14.57; H120 0.13 4.76 14.82; Ta121 0.12 6.32 17.54; C122 -1.47 4.04 18.84; N123 -0.57 4.39 17.75; C124 -0.35 3.24 16.92; H125 -1.01 3.29 19.50; H126 -1.73 4.91 19.44; H127 -2.42 3.60 18.47; H128 0.46 3.41 16.21; H129 -1.26 2.95 16.36; H130 -0.06 2.36 17.53; C131 2.60 5.74 15.62; N132 1.87 5.51 16.85; C133 2.52 4.45 17.61; H134 3.65 6.02 15.83; H135 2.13 6.51 15.02; H136 2.66 4.82 15.01; H137 1.95 4.23 18.52; H138 3.54 4.75 17.90; H139 2.61 3.52 17.03; C140 -2.19 8.24 17.98; N141 -1.84 6.88 17.61; C142 -3.03 6.18 17.17; H143 -1.30 8.81 18.26; H144 -2.88 8.25 18.84; H145 -2.69 8.78 17.16; H146 -3.78 6.10 17.98; H147 -2.77 5.17 16.84; H148 -3.51 6.70 16.33; C149 2.10 7.06 19.75; N150 0.71 6.85 19.35; C151 -0.17 7.07 20.48; H152 2.77 6.86 18.91; H153 2.38 6.39 20.58; H154 2.26 8.09 20.09; H155 -0.03 8.08 20.90; H156 -1.22 6.97 20.18; H157 0.03 6.35 21.29; C158 1.71 8.69 16.43; N159 0.47 7.94 16.37; C160 -0.41 8.52 15.38; H161 2.41 8.23 17.13; H162 2.21 8.75 15.45; H163 1.53 9.72 16.77; H164 -1.33 7.94 15.28; H165 -0.68 9.56 15.64; H166 0.06 8.55 14.38", "the saddle": "Si84 -0.30 5.93 12.88; N112 -0.66 5.38 14.47; H116 -1.57 4.91 14.40; H120 0.24 4.82 15.13; Ta121 -0.66 6.14 16.71; C122 -2.11 4.09 18.37; N123 -1.71 4.37 17.00; C124 -2.15 3.24 16.21; H125 -1.57 3.21 18.76; H126 -1.90 4.92 19.04; H127 -3.18 3.86 18.44; H128 -1.96 3.35 15.14; H129 -3.24 3.06 16.33; H130 -1.66 2.31 16.54; C131 2.35 5.35 15.60; N132 1.11 4.85 16.19; C133 1.35 3.59 16.88; H134 3.09 5.63 16.36; H135 2.14 6.23 14.98; H136 2.81 4.59 14.95; H137 0.44 3.26 17.38; H138 2.14 3.69 17.65; H139 1.67 2.81 16.19; C140 -2.44 8.56 17.44; N141 -2.39 7.15 17.09; C142 -3.72 6.58 17.29; H143 -1.44 9.00 17.43; H144 -2.85 8.69 18.46; H145 -3.09 9.13 16.77; H146 -3.97 6.54 18.36; H147 -3.78 5.58 16.88; H148 -4.49 7.21 16.82; C149 1.48 6.10 18.98; N150 0.11 6.37 18.55; C151 -0.62 6.92 19.69; H152 2.10 5.80 18.14; H153 1.50 5.30 19.74; H154 1.92 6.99 19.44; H155 -0.18 7.88 20.01; H156 -1.67 7.08 19.45; H157 -0.56 6.23 20.55; C158 1.34 8.49 16.37; N159 0.12 7.84 15.95; C160 -0.53 8.61 14.91; H161 1.85 7.92 17.14; H162 2.03 8.64 15.53; H163 1.12 9.49 16.79; H164 -1.44 8.13 14.57; H165 -0.80 9.62 15.27; H166 0.11 8.73 14.03", "the path's end": "Si84 -0.30 5.90 12.91; N112 -0.69 5.39 14.48; H116 -1.66 5.08 14.41; H120 1.06 4.29 15.25; Ta121 -0.50 5.94 16.53; C122 -1.47 3.63 18.33; N123 -1.34 4.07 16.95; C124 -2.08 3.12 16.14; H125 -1.21 2.56 18.43; H126 -0.82 4.19 18.99; H127 -2.51 3.73 18.70; H128 -2.06 3.36 15.08; H129 -3.14 3.06 16.45; H130 -1.68 2.10 16.28; C131 2.73 5.38 15.49; N132 1.54 4.70 16.05; C133 1.90 3.61 16.96; H134 3.27 5.91 16.28; H135 2.40 6.11 14.75; H136 3.41 4.67 15.02; H137 1.00 3.04 17.19; H138 2.31 4.00 17.89; H139 2.65 2.95 16.50; C140 -2.39 8.21 17.45; N141 -2.26 6.82 17.02; C142 -3.53 6.15 17.26; H143 -1.43 8.72 17.38; H144 -2.73 8.25 18.50; H145 -3.13 8.75 16.86; H146 -3.78 6.14 18.34; H147 -3.50 5.12 16.91; H148 -4.35 6.68 16.76; C149 1.76 6.22 18.81; N150 0.38 6.19 18.36; C151 -0.44 6.60 19.50; H152 2.46 6.04 18.00; H153 1.94 5.48 19.60; H154 2.00 7.21 19.25; H155 -0.26 7.65 19.77; H156 -1.50 6.47 19.30; H157 -0.19 5.99 20.39; C158 1.35 8.49 16.31; N159 0.19 7.76 15.88; C160 -0.53 8.54 14.90; H161 1.92 7.94 17.06; H162 2.02 8.71 15.46; H163 1.07 9.47 16.76; H164 -1.44 8.03 14.57; H165 -0.83 9.52 15.31; H166 0.07 8.73 14.01"}, "run_times": ["search for the step's paths with the learned potential PET-MAD and D3(BJ) (166 atoms): 13,957 s on 16 vCPUs (AMD EPYC).", "first guesses at the step's saddles with the learned potential PET-MAD and D3(BJ) (166 atoms): 1,009 s on 16 vCPUs (AMD EPYC).", "searches for saddles and their ends with a learned potential, and not DFT, 3 runs (166 atoms): 33 to 131 s each on one shared H100.", "relaxations with a learned potential, and not DFT, 2 runs (156 to 166 atoms): 52 to 87 s each on one shared H100.", "checks of the proposed structures with the learned potential PET-MAD and D3(BJ), 2 runs (166 atoms): 81 to 2,430 s each on 8 vCPUs (AMD EPYC).", "search for the lowest product with the learned potential PET-MAD and D3(BJ) (166 atoms): 970 s on 16 vCPUs (AMD EPYC).", "single points of a molecule or a capped cluster in HSE06-D3(BJ), ωB97M-V, r²SCAN+rVV10, in a triple-zeta basis, in PySCF, 2 runs (7 to 10 atoms): 23 to 36 s each on 8 vCPUs (AMD EPYC).", "single points of a molecule or a capped cluster in HSE06-D3(BJ), ωB97M-V, r²SCAN+rVV10, in a triple-zeta basis, in PySCF, 2 runs (43 to 46 atoms): 609 to 842 s each on 16 vCPUs (AMD EPYC).", "single points of a molecule or a capped cluster in HSE06-D3(BJ), ωB97M-V, r²SCAN+rVV10, in a triple-zeta basis, in PySCF, 3 runs (53 atoms): 498 to 885 s each on 32 vCPUs (AMD EPYC)."]}